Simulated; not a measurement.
{"formula": "Ba2MgC6O6N6", "space_group": "R-3", "property": "lattice thermal conductivity", "of": {"temperature_K": 300}, "method": {"name": "the phonons' Boltzmann equation with three-phonon, four-phonon and isotope scattering, and wave-like tunnelling between branches, on forces from r²SCAN", "program": "The DFT code, phono3py 4.13 and FourPhonon 1.3, with our own scripts for the force constants", "known_error": "Our test against measurement left out runs that failed such a check."}, "notes": ["Wavevectors q are in the reciprocal axes of the conventional cell.", "The remaining notes are on the crystal's structure and ground state.", "The gap in r²SCAN is typically 20 to 30% too narrow, by our tests."], "caution": "Some of these results are doubtful; see the notes after them.", "values": {"conductivity_W_per_m_K": null}, "structure": {"cell": {"a": 6.986, "c": 16.975}, "sites": [["Ba", "6c", 0, 0, 0.216], ["Mg", "3a", 0, 0, 0], ["C", "18f", 0.0583, 0.2121, 0.5896], ["O", "18f", 0.0265, 0.7772, 0.0778], ["N", "18f", 0.0595, 0.219, 0.4101]], "relaxed_in": "r²SCAN", "starting_structure": "a measured one from the Crystallography Open Database"}, "ground_state": {"method": "r²SCAN", "program": "dft", "energy_above_hull_meV_per_atom": 2, "magnetic_order": "none"}, "notes_on_the_results": {"notes": ["The conductivity isn't settled, since the mesh of phonons is too coarse for it.", "The solution itself came to 3.75 W/(m K), as a mean over directions. That and the figures below may be far off, and count as no values. The force constants were fitted to the forces in 68 randomly displaced supercells, with Born charges found by perturbation theory with r²SCAN.", "By direction, the solution came to 4.09 W/(m K) in the plane of a and b, and 3.05 along c. These values by direction aren't settled, since the mesh of phonons is too coarse for them.", "The heat capacity is 1.99 MJ/(m³ K). In displacements as large as classical thermal motion's, the cubic forces are 11% of the harmonic ones. The strongest bonds set that figure, which says little of a loosely held atom. Over all the modes, most of which carry little heat, the phonons' widths are on average 1.9% of their frequencies. Four-phonon collisions make 7% of the scattering of those that carry the heat.", "Half of the heat is carried by phonons below 65 cm⁻¹, and nine tenths below 156, in a spectrum that reaches 1578 and whose widest gap runs from 1250 to 1402. Half is carried by free paths of over 31 nm, in modes that hold 1.1% of the heat capacity. Half is carried by phonons that are faster than 2.9 km/s, and half by those that live longer than 8.0 ps. These medians follow whichever modes still carry the heat, so more scattering can raise them.", "By frequency, 20% of the heat is carried below 40 cm⁻¹, and from there, in steps of 20 cm⁻¹, the shares are 28, 27, 5, 4, 1, 5, 2 and 3%, with 5% above 200. By branch, counted from the lowest at each wavevector, the first 6 carry 25, 27, 24, 2, 1 and 5%, and the other 57 together 15%.", "These are the 8 modes with the largest shares of the heat on this mesh of 225 wavevectors, each with its number of equivalent wavevectors, its frequency, speed and lifetime, and their joint share: branch 2 at q = (1/5, 0, 0), ×6, 47 cm⁻¹, 3.8 km/s, 14 ps, 5.5%; branch 3 at q = (1/5, 0, 0), ×6, 74 cm⁻¹, 5.1 km/s, 7.2 ps, 5.2%; branch 3 at q = (0, 0, 1/3), ×2, 29 cm⁻¹, 4.3 km/s, 53 ps, 5.0%; branch 2 at q = (0, 1/5, 1/3), ×6, 46 cm⁻¹, 3.7 km/s, 16 ps, 4.9%; branch 3 at q = (1/5, 0, 1/3), ×6, 74 cm⁻¹, 5.2 km/s, 8.1 ps, 4.8%; branch 1 at q = (0, 1/5, 1/3), ×6, 33 cm⁻¹, 3.0 km/s, 21 ps, 4.2%; branch 3 at q = (0, 1/5, 1/3), ×6, 78 cm⁻¹, 4.8 km/s, 6.5 ps, 3.3%; branch 1 at q = (1/5, 0, 1/3), ×6, 34 cm⁻¹, 3.0 km/s, 16 ps, 3.3%. The modes nearest Γ also stand for the longer waves that the mesh misses, so their shares, and those of the lowest frequencies, depend on the mesh.", "It would be 8% higher without four-phonon scattering, 1% higher with one isotope of each element, and 1% lower by relaxation times, which treat every collision as resisting the flow. Tunnelling between modes gives 8% of it, or 0.29 W/(m K), which is left out of the shares of the heat above. Our own correction for the longest sound waves, which phono3py's mesh samples poorly, gives 16% of the conductivity. In grains of 100 nm, whose walls scatter every phonon, it is 2.81 W/(m K), or 75% as much. Of the heat in those grains, tunnelling aside, half is carried below 74 cm⁻¹ and nine tenths below 181, and the lowest three branches carry 69%. Tunnelling isn't calculated again for the mean values without four-phonon scattering, with one isotope of each element and in grains, but is held at 0.29 W/(m K).", "By the fitted force constants, the lowest optical mode at Γ is 86 cm⁻¹, moving the atoms mostly along c, with 100% of its kinetic energy on Ba; and the lowest mode of the waves that double the cell, at q = (0, 0, 3/2), is 54 cm⁻¹, moving the atoms mostly perpendicular to c, with 74% of its kinetic energy on Ba.", "A separate calculation of its harmonic spectrum, by frozen waves, found no imaginary mode at its own wavevectors."]}, "run_times": {"this_property": ["Drawing of randomly displaced supercells: 2 s on 4 vCPUs (AMD EPYC).", "r²SCAN single point, 48 runs: from 7 s (105 atoms, 2 k-points) to 15 s (105 atoms, 6 k-points) on 16 vCPUs (AMD EPYC), summing to 8.1 min.", "r²SCAN single point, 24 runs: from 13 s (63 atoms, 4 k-points) to 19 s (84 atoms, 2 k-points) on 4 vCPUs (AMD EPYC), summing to 6.0 min.", "r²SCAN DFPT permittivity and Born charges with their ground state (21 atoms, 50 k-points, further k-points of its own for the field's response): 9 s on 16 vCPUs (AMD EPYC).", "phono3py and FourPhonon, phonon Boltzmann transport with three-phonon scattering and randomly sampled four-phonon processes, after a fit of force constants to given forces (21 atoms, 225 three-phonon q-points): 4.2 min on 16 vCPUs (AMD EPYC).", "Together these used 3.7 vCPU-hours."]}}